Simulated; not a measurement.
{"formula": "Ba2AuScO4", "space_group": "P4/mmm", "property": "electric field gradients and quadrupole couplings", "method": {"name": "r²SCAN", "program": "dft", "known_error": "These runs use's own PAW data, which differ from the ground state's."}, "notes": ["The gradients are for atoms at rest. Vzz is the tensor's principal value of largest size. A coupling is the size of eQVzz/h, for the isotope's tabulated quadrupole moment Q (Stone, IAEA, INDC(NDS)-0833, 2021). A site's number counts its element's sites in the structure's order.", "Spin–orbit coupling is left out, which can move the gradients at and beside Au. In our tests it moved some heavy elements' by next to nothing, and Bi's in Bi₂Se₃ by over half.", "The remaining notes are on the crystal's structure and ground state.", "In our tests on compounds of Rh, Ir, Pd, Pt or Au with oxygen or a halogen, the gap in r²SCAN was typically 30 to 50% narrower than HSE06's, which may itself be too wide.", "With spin–orbit coupling a gap in r²SCAN is usually too narrow, so it needn't be nearer the real one than the gap without."], "structure": {"cell": {"a": 4.127, "c": 8.333}, "sites": [["Ba", "2g", 0, 0, 0.2758], ["Au", "1c", 0.5, 0.5, 0], ["Sc", "1d", 0.5, 0.5, 0.5], ["O", "2e", 0, 0.5, 0.5], ["O", "2h", 0.5, 0.5, 0.2393]], "relaxed_in": "r²SCAN", "starting_structure": "a calculated one, made by putting other elements into a structure from the Materials Project or the Crystallography Open Database and relaxing it with the learned potential PET-OMat"}, "values": {"sites": {"Ba": {"Vzz_1e21_V_per_m2": 10.9, "asymmetry": 0.0, "isotope": "137Ba", "quadrupole_coupling_size_MHz": 62.4, "highest_NQR_line_MHz": 31.2}, "Au": {"Vzz_1e21_V_per_m2": -53.3, "asymmetry": 0.0, "Vzz_axis": "along c (towards a neighbouring O)", "isotope": "197Au", "quadrupole_coupling_size_MHz": 705, "highest_NQR_line_MHz": 353}, "Sc": {"Vzz_1e21_V_per_m2": 6.76, "asymmetry": 0.0, "isotope": "45Sc", "quadrupole_coupling_size_MHz": 36.0, "highest_NQR_line_MHz": 7.71}, "O1": {"Vzz_1e21_V_per_m2": -1.77, "asymmetry": 0.13, "isotope": "17O", "quadrupole_coupling_size_MHz": 1.09, "highest_NQR_line_MHz": 0.327}, "O2": {"Vzz_1e21_V_per_m2": 10.4, "asymmetry": 0.0, "isotope": "17O", "quadrupole_coupling_size_MHz": 6.44, "highest_NQR_line_MHz": 1.93}}}, "ground_state": {"method": "r²SCAN", "program": "dft", "energy_above_hull_meV_per_atom": 0, "magnetic_order": "none"}, "notes_on_the_results": {"notes": ["By Löwdin's projections in the DFT code, Au's d orbitals hold 9.45 electrons, and dxy + dx²−y² − (dxz + dyz)/2 − dz² is +0.43, with z along the axis of Vzz. These counts move charge from anions to cations, so they compare only between sites with like neighbours, and to about 0.03 electron. A positive imbalance makes Vzz more positive, but uneven p orbitals, which aren't counted, often outweigh it.", "The gradient at Au is less sure than the known error says. Those of linear gold(I) were 11 to 38% too small, and those of square-planar gold(III) up to 1.9 mm/s off, most of all where the measured one is near zero."]}, "run_times": {"this_property": ["r²SCAN single point with electric field gradients (8 atoms, 294 k-points): 14 s on 4 vCPUs (Intel Xeon).", "r²SCAN single point (8 atoms, 294 k-points): 11 s on 4 vCPUs (AMD EPYC).", "Together these used 1.7 vCPU-minutes."]}}